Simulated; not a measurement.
{"formula": "Na2WO4", "space_group": "Fd-3m", "property": "relaxed structure and ground state", "method": {"name": "PBEsol", "program": "dft", "in_general": "The crystal is relaxed with density functional theory in a plane-wave PAW code, using PBEsol, a GGA functional, with spin. DFT starts from a learned potential's guess (PET-MAD or PET-OMat) where that lies near the starting structure, and from the starting structure too where the guess goes far. A few collinear magnetic orders are tried wherever a moment survives, and the relaxation keeps the starting symmetry unless such an order lowers it. All this is at 0 K, for perfectly ordered crystals, without zero-point energy, spin–orbit coupling, a Hubbard U or long-range dispersion forces."}, "values": {"volume_Å3_per_atom": 13.5, "density_g_per_cm3": 5.16, "formation_energy_eV_per_atom": -2.172, "band_gap_eV": 4.98, "least_direct_gap_eV": 4.98, "magnetic_order": "none"}, "structure": {"origin_choice": 2, "cell": {"a": 9.109}, "sites": [["Na", "16c", 0, 0, 0], ["W", "8b", 0.375, 0.375, 0.375], ["O", "32e", 0.2617, 0.2617, 0.2617]], "relaxed_in": "PBEsol", "starting_structure": "a measured one from the Crystallography Open Database", "before_relaxation": {"space_group": "Fd-3m", "origin_choice": 2, "cell": {"a": 9.13}, "sites": [["Na", "16c", 0, 0, 0], ["W", "8b", 0.375, 0.375, 0.375], ["O", "32e", 0.2622, 0.2622, 0.2622]]}}, "measured": ["Measured at 298 K: a = 9.130 Å (Fortes, Acta Crystallographica E, 2015; COD 2240656). The relaxed volume is 0.7% smaller. In the measured cell, the relaxed fractional coordinates put every atom within 0.01 Å of its measured place."], "notes_on_the_results": {"notes": ["Relaxed Na₂WO₄: space group Fd-3m, 14 atoms in the primitive cell, 13.50 Å³ per atom, 5.16 g/cm³", "Neighbours: Na has 6 O at 2.39 Å [NaO₆ octahedron, angles 85 to 95°]. W has 4 O at 1.79 Å [WO₄ tetrahedron]. O has 1 W at 1.79 Å and 3 Na at 2.39 Å. The shortest Na–Na distance is 3.22 Å, Na–W 3.78 Å and W–W 3.94 Å.", "Formation energy: −2.172 eV per atom, from bcc Na (space group Im-3m), bcc W (space group Im-3m) and O₂ molecules.", "Magnetism: no moments survive from a start with parallel spins.", "Band gap (PBEsol): 4.98 eV, direct, at Γ."]}, "run_times": {"this_calculation": ["PBEsol single point, 2 runs (14 atoms): 4 s (6×6×6 k-mesh) and 7 s (4×4×4 k-mesh, spin-polarised) on 4 vCPUs.", "PBEsol relaxation (14 atoms, 4×4×4 k-mesh, 4 steps): 9 s on 4 vCPUs (Intel Xeon).", "PBEsol single point with band energies, 2 runs (14 atoms, 4×4×4 k-mesh): 2 s (bands at 2 k-points) and 6 s (bands at 32 k-points) on 4 vCPUs.", "Together these used 1.9 vCPU-minutes."]}}